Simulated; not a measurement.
{"formula": "Ta12Cr", "space_group": "R-3m", "property": "optical response and colour of a metal", "method": {"name": "r²SCAN", "program": "dft", "known_error": "In our tests on 21 metals, its reflectance near 633 nm missed the measured one by 4 percentage points in the median, but by 19 to 28 in copper, TiN and AuAl₂, and in an earlier test by 38 in VN."}, "notes": ["The spectrum is that of independent particles, without local fields or spin–orbit coupling. The free electrons' damping isn't calculated, but taken as 0.1 eV. The transitions between bands are smeared by 0.1 eV, and their lifetimes, which would smooth peaks and dips, are left out.", "A reflectance is a flat surface's at normal incidence, and the colour is that of its mirror reflection in daylight. They and ε are means over polarisations. The film is free-standing and has that mean ε, and the sunlight is AM1.5G. The sphere is far smaller than the wavelength, and a value for a range is a mean over photon energy.", "The lowest plasmon is taken as the first energy at which ε₁ rises through zero with an ε₂ under 2, or under 5 if that zero is sharp. The strongest peak of energy loss can lie far higher. Over 8 eV ε₁ often grazes zero, so the plasmon can be many eV wide, and another zero could have counted. Its energy hasn't been tested against measurement.", "The remaining notes are on the crystal's structure and ground state.", "r²SCAN puts the magnetic metals Cr, Fe and Co too low in energy beside many of their compounds, so one that has been made can seem unstable, most of all where that element is among its competing phases."], "values": {"unscreened_plasma_energy_of_free_electrons_eV": 2.44, "least_unscreened_plasma_energy_over_polarisations_eV": 2.17, "polarisation_of_plasmon_and_onset": "across c", "lowest_plasmon_eV": 21.5, "interband_onset_eV": null, "reflectance_percent": {"450 nm": 56, "550 nm": 60, "633 nm": 63, "650 nm": 63}, "permittivity_at_633_nm": {"ε1": -3.0, "ε2": 34}, "interband_ε2": {"0.5 eV": 74, "0.75 eV": 49, "1 eV": 39, "1.25 eV": 41, "1.5 eV": 43, "2 eV": 33, "3 eV": 18, "5 eV": 11}, "plasmonic_quality_−ε1/ε2_at_633_nm": 0.09, "colour_CIELAB": {"L*": 82, "a*": 1, "b*": 5, "C*": 5}, "sunlight_absorbed_by_an_opaque_piece_percent": 39, "daylight_through_a_10_nm_film_percent": 15, "width_of_hyperbolic_range_eV": 0.0, "absorption_of_a_small_sphere_in_water_um2_per_um3": {"400 to 700 nm": 11, "700 to 1350 nm": 3.1}, "mean_interband_ε2_from_800_to_2500_nm": 45}, "structure": {"cell": {"a": 5.425, "c": 27.686}, "sites": [["Ta", "6c", 0, 0, 0.1674], ["Ta", "6c", 0, 0, 0.3521], ["Ta", "6c", 0, 0, 0.4542], ["Ta", "18h", 0.1665, 0.8335, 0.7405], ["Cr", "3a", 0, 0, 0]], "relaxed_in": "r²SCAN", "starting_structure": "a calculated one from the Open Quantum Materials Database"}, "ground_state": {"method": "r²SCAN", "program": "dft", "energy_above_hull_meV_per_atom": 100, "magnetic_order": "none"}, "notes_on_the_results": {"notes": ["The free electrons' plasma energy is 2.44 eV (2.6 across c and 2.2 along c). The plasmon is given for light polarised across c, where the crystal conducts best. That polarisation's ε₁ first rises through zero at 0.65 eV, but with an ε₂ of 50 that is too damped to count as a plasmon. The lowest zero that is sharp, or has little loss, is the plasmon at 21.50 eV.", "For light polarised across c, the ε₂ of the transitions between bands is already over 1 at 0.3 eV, the lowest energy that is looked at, so no onset is given. A clear window, in which it stays under 1 just above the plasmon, is looked for only where the plasmon lies under 5 eV.", "At 633 nm, depending on the polarisation, it reflects 62% across c and 66% along c, a contrast of 4 points.", "The absorption of a small sphere of it in water has no strong, clear peak between 0.5 and 5 eV, but rises to 44 μm² per μm³ by 5 eV. The sphere's plasmon needs ε₁ near −3.5 and a small ε₂.", "From 4.58 eV to 5.97 eV, ε₁ is negative for one polarisation and positive for another, and that is the widest of several such stretches. But to count as hyperbolic it has to be larger in size than ε₂ in both, and no such range is 0.05 eV wide. Within that stretch it comes nearest at 4.88 eV, where ε is 2.0 + 10i across c and −3.5 + 10i along c."]}, "run_times": {"this_property": ["r²SCAN single point with independent-particle optics (13 atoms, 256 k-points, 220 bands, k·p interpolation between the k-points): 3.5 min on 4 vCPUs (Intel Xeon)."]}}